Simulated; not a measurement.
{"formula": "CaCO3", "space_group": "Pnma", "property": "point defect", "of": {"defect": "Na on Ca's site"}, "method": {"name": "r²SCAN supercell at one k-point, searched from several starting structures in PBEsol, corrected for its size, and set against HSE06's band edges", "program": "VASP 6.6.1, with our DFT code for the band edges and the permittivity, and pydefect 0.10.1 for the correction", "known_error": "Twenty-four acceptors' levels were 0.26 eV from measured ones on average, and mostly too deep, and localised holes were up to 0.8 eV too deep; formation energies were 0.5 eV off for Schottky and Frenkel pairs, nearly all in halides, and a like calculation of neutral oxygen vacancies was 0.8 eV off."}, "notes": ["Charges from +1 to −1 were calculated, in a supercell of 80 atoms whose images lie 9.9 Å apart. There, at one mean-value k-point, away from Γ, VASP relaxed nine defect structures with PBEsol, and then, with r²SCAN, the best at each charge that the defect held. A relaxation stops, often at its first step in the second functional, once it is predicted to gain under 4 meV more in the first or 8 meV in the second, and that gain is counted. One that runs out of steps may have up to 50 meV left. The size correction (after Kumagai and Oba) uses a static permittivity of 6.9 to 12.1 by axis.", "The remaining notes are on the crystal's structure and ground state.", "The gap in r²SCAN is typically 20 to 30% too narrow, by our tests."], "caution": "Some of these results are doubtful; see the notes after them.", "values": {"host_band_gap_eV": 6.22, "stable_charges": [0, -1], "further_charges_may_be_stable": true, "transition_levels": [{"charges": "0/-1", "above_valence_band_eV": 1.54, "below_conduction_band_eV": 4.67, "kind": "hole localised at the defect"}], "formation_energy_with_fermi_level_at_valence_band_top_eV": {"0": 1.0, "-1": 2.55}, "formation_energy_with_fermi_level_in_mid_gap_eV": -0.56, "growth_for_these_energies": {"favours_the_defect": "most", "chemical_potentials_from_elements_at_0_K_eV": {"Na": -3.16, "Ca": -6.97}, "in_equilibrium_with": ["O₂ gas at 1000 K and 1 bar", "solid CO₂ from the Materials Project", "solid Na₂Ca₂(CO₃)₃ from the Materials Project"]}, "unpaired_electrons": {"0": 1, "-1": 0}, "capture_of_a_carrier": {"charge_before": 0, "captures": "electron", "zero_phonon_line_eV": 4.67, "relaxation_energy_eV": 1.25, "mean_phonon_energy_meV": 72, "huang_rhys_factor": 17.4, "classical_barrier_to_nonradiative_capture_eV": 2.35, "emission_peak_if_radiative_eV": 3.42, "emission_width_at_300_K_eV": 0.75}}, "structure": {"cell": {"a": 5.694, "b": 4.956, "c": 7.945}, "sites": [["Ca", "4c", 0.2404, 0.25, 0.0848], ["C", "4c", 0.0866, 0.25, 0.7377], ["O", "4c", 0.0972, 0.25, 0.5769], ["O", "8d", 0.0884, 0.0258, 0.8195]], "relaxed_in": "r²SCAN", "starting_structure": "a measured one from the Crystallography Open Database"}, "ground_state": {"method": "r²SCAN", "program": "our DFT code", "energy_above_hull_meV_per_atom": 0, "magnetic_order": "none"}, "notes_on_the_results": {"notes": ["Aligned by the mean electrostatic potential, HSE06's valence-band top lies 0.87 eV below r²SCAN's, and its conduction-band bottom 0.48 eV above r²SCAN's, whose gap is 4.86 eV with the supercell's settings. Unless it is said below, a deep level stays put while those edges move, so its depth changes by that edge's shift.", "At the level (0/−1) the hole is localised on and around one O (one with 1 C and 3 Ca neighbours). Its energy is taken from the orbital that it empties, in the distorted cell with that orbital filled, since r²SCAN would spread it out, and moves with the valence-band top from r²SCAN to HSE06. It isn't known whether the defect can turn positive, since no starting structure put a second hole into the first one's distortion.", "At a charge of −1, it has 9 O at 2.48 to 2.72 Å and 3 C at 2.93 to 2.96 Å, where Ca had 9 O at 2.40 to 2.65 Å and 3 C at 2.89 to 2.93 Å. At a charge of 0 the defect has the localised hole. 41% of its orbital is on one O, with 53% in all on two more O nearby. The first O's bond to C, of 1.30 Å, shortens by 0.02 Å, and its 3 bonds to Ca, of 2.41 to 2.62 Å, lengthen by between 0.07 and 0.31 Å. The O moves 0.18 Å relative to those neighbours.", "At a charge of 0 the defect can capture an electron from the conduction-band bottom, which frees 4.67 eV. The atoms then move, by 2.8 amu^½ Å in mass-weighted distance, and give 1.25 eV to phonons, so the emission peaks at 3.42 eV. Of that relaxation, 0.48 eV is the correction for the cell's size, mostly for the ions' polarisation beyond it. The motion and its forces are only those within the cell. By the forces that set off that motion, the phonons' mean energy is 72 meV, and so the Huang–Rhys factor is 17. That makes the band 0.71 eV wide at half its height in the cold, and 0.75 eV at 300 K. The two states' parabolas cross 2.3 eV up, which is the classical barrier to capture without light. Any error in HSE06's gap passes into these energies. Stiff modes rule the phonons' mean energy, so the Huang–Rhys factor is a lower bound. The electron is taken from its band's edge, though by this method it first traps itself in this crystal, by 1.18 eV, which would lower the zero-phonon line by as much. In our tests in GaN, this method's emission peaks were 0.15 to 0.9 eV too low.", "By this method a hole also traps itself in the perfect crystal, by 0.82 eV, so no more than the rest of its depth binds it to the defect.", "O₂ is taken as no richer than at 1000 K and 1 bar, and all else is at 0 K. With the Fermi level less than 3.67 eV below the conduction-band bottom its energy is below zero, so it would form until it had pushed the Fermi level back.", "Only the nearest neighbours are listed, so longer bonds may be left out. HSE06 often makes so wide a gap too narrow, by a few tenths of an eV or, in the widest, by over 2 eV, so levels may lie further from one edge or both than is given, and one just inside the true gap may be missed. The edges' error also passes into the formation energies of charged states, and of those with a shallow or localised carrier."]}, "run_times": {"this_property": ["Our DFT code, r²SCAN single point (20 atoms, 54 k-points): 15 s on 4 vCPUs (Intel Xeon).", "Our DFT code, HSE06 single point with band energies (20 atoms, 24 k-points, bands at 1 k-point): 47 s on 16 vCPUs (Intel Xeon).", "Our DFT code, r²SCAN single point with band energies (20 atoms, 90 k-points, bands at 4 k-points): 27 s on 4 vCPUs (Intel Xeon).", "Our DFT code, r²SCAN DFPT Γ-point phonons, permittivity and Born charges with their ground state (20 atoms, 54 k-points, further k-points of its own for the field's response): 48 s on 16 vCPUs (Intel Xeon).", "pydefect, finite-size charge corrections, 18 runs: 2 to 5 s each on 4 vCPUs, summing to 52 s.", "Its runs, timed or not, include those on the perfect crystal, and any on an element, but not those behind its hull of competing phases."]}}